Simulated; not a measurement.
{"formula": "C6H8N2O4S", "space_group": "P2_1/m", "property": "refractive index and optical absorption", "method": {"name": "r²SCAN+rVV10 by independent particles, moved to HSE06's gap, without excitons, local fields, phonons or spin–orbit coupling", "program": "dft", "known_error": "In our tests on three crystals of molecules or rare-gas atoms the refractive index was 6 to 9% too high, partly because their relaxed cells are denser than the measured ones."}, "notes": ["Local fields, which are strong in a molecule or a molecular ion, would lower the index most along its bonds, and can halve the birefringence, though they hardly changed a carbonate's.", "The onsets rest on HSE06's gap, which is too narrow in such crystals, and leave out excitons, which lower a real edge and so take back much of that error, or reverse it. In our two tests, that gap lay 0.3 and 0.4 eV above the measured edge of absorption.", "The remaining notes are on the crystal's structure and ground state.", "In a crystal of molecules, the gap in r²SCAN+rVV10 was typically 35 to 45% narrower than by G₀W₀ in our tests."], "structure": {"cell": {"a": 6.328, "b": 6.234, "c": 10.496, "beta": 90.33}, "sites": [["C", "2e", 0.0088, 0.25, 0.0146], ["C", "2e", 0.4039, 0.25, 0.636], ["C", "2e", 0.4822, 0.25, 0.4996], ["C", "2e", 0.5682, 0.25, 0.7428], ["C", "2e", 0.7792, 0.25, 0.182], ["C", "2e", 0.9628, 0.25, 0.2473], ["H", "2e", 0.2305, 0.25, 0.8757], ["H", "2e", 0.622, 0.25, 0.2219], ["H", "2e", 0.6846, 0.25, 0.9838], ["H", "2e", 0.7541, 0.25, 0.5733], ["H", "2e", 0.9588, 0.25, 0.8237], ["H", "2e", 0.99, 0.25, 0.3484], ["H", "4f", 0.3013, 0.1099, 0.6473], ["O", "2e", 0.3603, 0.25, 0.4093], ["O", "2e", 0.5028, 0.25, 0.8556], ["O", "2e", 0.6885, 0.25, 0.483], ["O", "2e", 0.7615, 0.25, 0.7127], ["N", "2e", 0.0712, 0.25, 0.8954], ["N", "2e", 0.8057, 0.25, 0.0513], ["S", "2e", 0.1766, 0.25, 0.1449]], "relaxed_in": "r²SCAN+rVV10", "starting_structure": "a measured one from the Crystallography Open Database"}, "values": {"refractive_index_at_long_wavelengths": 1.69, "electronic_permittivity": 2.87, "refractive_index_at_589_nm": 1.73, "refractive_index_at_589_nm_by_polarisation": {"along b": 1.49, "at 9° from a": 1.81, "nearly perpendicular to the ab plane": 1.86}, "birefringence_at_long_wavelengths": 0.328, "birefringence_at_589_nm": 0.362, "abbe_number": 31, "onset_of_direct_absorption_at_1_per_μm_eV": 4.66, "onset_above_band_gap_eV": 0.05, "onset_of_direct_absorption_at_10_per_μm_eV": 4.66, "direct_absorption_at_589_nm_per_μm": 0, "efficiency_of_an_ideal_solar_cell_0.5_μm_thick_by_direct_absorption_percent": 0.0}, "ground_state": {"method": "r²SCAN+rVV10", "program": "dft", "energy_above_hull_meV_per_atom": 169, "magnetic_order": "none"}, "notes_on_the_results": {"notes": ["Every transition is moved up by 0.84 eV, which makes the least direct gap 4.66 eV, as in HSE06. The band gap in HSE06 is 4.61 eV, and without phonons nothing is absorbed between the two.", "The transition across r²SCAN+rVV10's least direct gap, at Γ, is weak: its Kane energy 2|p|²/m is 0.93 eV, as a mean over polarisations. The first transition at that point whose mean Kane energy is 1 eV or more lies 1.63 eV higher. But absorption is strong just above that gap, so the transition across the least direct gap doesn't describe the edge.", "Some polarisation reaches 1 per μm at 4.66 eV, and at 4.89 eV all of them do, a spread of 0.23 eV. The first polarisation lies at 10° from c and the last at 4° from a, 84° apart.", "Up to 12 eV, the mean ε₂, smoothed by 0.1 eV, has 5 peaks, of which the lowest in energy and the most prominent are 1.7 at 4.8 eV, 1.4 at 6.1 eV, 3.4 at 7.8 eV and 2.8 at 9.6 eV.", "The remaining notes are on the crystal's structure and ground state.", "Its volume ends 8% smaller than in the measured structure from which it began. The calculation leaves out thermal and zero-point expansion.", "The crystal's relaxation began in space group P2_1 with 42 atoms in the primitive cell, and ended within 0.03 Å of the higher symmetry of space group P2_1/m."]}, "run_times": {"this_property": ["HSE06 single point with band energies (42 atoms, 18 k-points, bands at 7 k-points): 35 s on 16 vCPUs (AMD EPYC).", "r²SCAN+rVV10 single point with independent-particle optics (42 atoms, 48 k-points, 24-point k-mesh for the optics, 173 bands, k·p interpolation between the k-points): 28 s on 16 vCPUs (AMD EPYC).", "r²SCAN+rVV10 single point with independent-particle optics (42 atoms, 48 k-points, 1 k-point for the optics, 64 empty bands): 27 s on 16 vCPUs (AMD EPYC).", "Together these used 24 vCPU-minutes."]}}